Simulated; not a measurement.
{"formula": "In3Te4", "space_group": "R-3m", "property": "surface energy and work function", "of": {"face": "(0 0 0 1)", "termination": "Te, with In at 1.46 Å beneath it as cut"}, "method": {"name": "r²SCAN+rVV10 on a slab", "program": "dft", "known_error": "In our r²SCAN tests, work functions were 0.2 eV too low on average and up to 0.7 (37 faces of 16 crystals), and five elements' mean surface energies within 21% of measurement; compounds' are untested."}, "notes": ["The surface stress is rough: in our test on one face of a metal, it went from 0.8 to 1.9 N/m with the mesh and the thickness.", "Layers, chains or molecules can stay where the learned potential left them, with forces under the limit, so the outer atoms' moves are unsure.", "The cut breaks no bond between nearest neighbours.", "The slab is bare and stoichiometric. A learned potential (PET-OMat) chose its cut and starting positions, from which r²SCAN+rVV10 relaxed it. A reconstruction may have been missed, and no other thickness was tried.", "The values leave out spin–orbit coupling."], "values": {"surface_energy_J_per_m2": 0.14, "cleavage_energy_meV_per_A2": 17.9, "work_function_eV": 5.06, "tensile_surface_stress_averaged_over_directions_N_per_m": 0.2, "outer_atoms_move_out_from_slab_middle_A": {"Te": 0.02}}, "structure": {"cell": {"a": 4.279, "c": 41.022}, "sites": [["In", "3a", 0, 0, 0], ["In", "6c", 0, 0, 0.4257], ["Te", "6c", 0, 0, 0.1279], ["Te", "6c", 0, 0, 0.2907]], "relaxed_in": "r²SCAN+rVV10", "starting_structure": "a calculated one from the Materials Project", "slab": {"atoms": 7, "thickness_A": 13.7, "surface_cell": {"a": 4.28, "b": 4.28, "gamma": 120.0}}}, "ground_state": {"method": "r²SCAN+rVV10", "program": "dft", "energy_above_hull_meV_per_atom": 23, "magnetic_order": "none"}, "run_times": {"this_property": ["The learned potential PET-OMat, first guess at the structure, which DFT may not use (7 atoms): 10 s on 4 vCPUs (Intel Xeon).", "The learned potential PET-OMat, screening and relaxations of candidate slabs, 3 runs (at most 112 atoms): from 73 s (1 face) to 4.3 min (15 faces) on 16 vCPUs (AMD EPYC), summing to 7.2 min.", "r²SCAN+rVV10 relaxation in a fixed cell, 4 runs (cell with vacuum): from 17 s (7 atoms, 81 k-points, 4 steps) to 64 min (56 atoms, 15 k-points, 15 steps) on 16 vCPUs, summing to 1.8 h.", "r²SCAN+rVV10 single point (7 atoms, 169 k-points, cell with vacuum): 21 s on 4 vCPUs (Intel Xeon).", "r²SCAN+rVV10 single point, 7 runs: from 24 s (7 atoms, 845 k-points) to 16 min (56 atoms, 28 k-points, cell with vacuum) on 16 vCPUs, summing to 25 min.", "Together these used 37 vCPU-hours.", "These runs were for 4 cuts of its faces together."]}}